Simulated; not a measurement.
{"material": "amorphous Si₀.₆Ca₀.₄O₁.₆ on Si₃Ge", "family": "amorphous insulators on silicon, germanium and other cubic channels", "design": {"channel": "Si3Ge", "host": "Si", "guest": "Ca", "share": 0.4, "nitrogen": 0}, "what": "one periodic stack of amorphous Si₀.₆Ca₀.₄O₁.₆ and Si₃Ge(001), with two interfaces", "formula": "Ca20Ge24O96Si94", "method": "A stack is periodic, with two abrupt interfaces on Si₃Ge(001), and has no native oxide, interlayer, hydrogen or fixed charge. The insulator has just enough extra anions to take the electrons of the faces' cut bonds. The channel is an unstrained, ordered cell of eight atoms, and not a random alloy. The insulator was melted and quenched between the faces by the learned potential PET-MAD, with every mass set to 25 u, under restraints that keep the channel whole, its back bonds free of anions, the anions apart and the film unpolarised. Then r²SCAN relaxed it for up to about eight steps at one k-point, with the channel's inner planes held, and lined up the two sides by the potentials at their atoms. The insulator's edges are medians over 6 cells of the glass alone, which PET-MAD quenched and r²SCAN relaxed. They are from PBE0 with 1/ε∞ of exact exchange, in one snapshot of PET-MAD's zero-point and 300 K vibrations. The channel's edges are HSE06's at r²SCAN's lattice, with the valence edge raised as spin–orbit coupling raises r²SCAN's. The code is our DFT code, but for the channel's lattice and spin–orbit shift and the glass's ε∞, which are VASP's.", "check_against_measurements": {"summary": "This method failed its check, against internal photoemission from one group on 12 channels and photoemission from seven groups on silicon. Between channels, a change in the insulator's conduction edge over the channel's valence edge was 0.68 eV off (root mean square), where 0.5 was allowed and predicting no change gives 0.70. A change of insulator was 0.69 eV off for electrons, against 0.64, and 0.87 for holes, against 0.92. Without silica, both were about twice as far off as predicting no change. Against internal photoemission, the conduction edges of insulators other than silica lay 0.5 eV too low on silicon, on average, and 0.5 eV too high on germanium. Barriers for holes were 0.7 eV too high on average, and Al₂O₃'s and HfO₂'s on silicon 0.9 to 2.3 eV too high. Nine of the alloy channels weren't compared, SiGe among them. The channel's gap, which the barrier for electrons subtracts, is unchecked, as are the density, the permittivity and the bonds.", "properties": {}}, "caveats": ["The potential feels no long-range field, and it sets where the ions near the interface end up, and so the interface's dipole. Melting eight pairs again in r²SCAN moved their mean barriers by up to 0.7 eV, and the standard errors leave that out.", "A stack has a gap if r²SCAN gives it over 0.3 eV at its one k-point. The others are averaged in, and the mean is unsound if they are the majority.", "By our own rule, a cell is partly crystallised if its cations' strongest Bragg peak is over half a perfect crystal's. Glassy ones have 0.15 to 0.4 of it, and some lie between.", "The hybrid's gaps of these glasses can miss those of real films by about 2 eV either way. Silica's is 9.9 eV against a measured 8.9 (Afanas'ev and Stesmans, 2000)."], "against_photoemission": "This very pair wasn't compared. In the check's Si₀.₆Hf₀.₄O₂ on Si, the insulator's conduction edge over the channel's valence edge is 0.28 eV above one group's measured value, and the barrier for holes is 1.22 eV above one group's measured value. In the check's SiO₂ on Si, the insulator's conduction edge over the channel's valence edge is 0.11 eV below the median of 3 series of measurements (whose values span 0.2 eV), and the barrier for holes is 1.13 eV above the median of 5 series of measurements (whose values span 0.5 eV). This design may miss by another amount.", "this_stack": {"electron_barrier_ev": 2.302, "hole_barrier_ev": 4.667, "r2scan_gap_at_one_k_point_ev": 1.111}, "mean_of_all_stacks": {"electron_barrier_ev": 2.541, "hole_barrier_ev": 4.429, "percent_with_a_gap": 90.0}, "partly_crystallised": false, "strongest_bragg_peak_of_the_cations": 0.134, "mean_atom_of_the_channel_faces": {"bonds_to_insulator_anions": 2.125, "bonds_to_insulator_cations": 0.062, "bonds_along_the_face": 0.0, "share_with_under_four_bonds": 0.0}, "largest_force_left_ev_angstrom": 0.217, "quench_ps": 13.8, "structure_from_learned_potential": {"lattice_angstrom": [[10.99, 0.0, 0.0], [0.0, 10.99, 0.0], [0.0, 0.0, 33.604]], "sites_fractional": [["Si", 0.9946, 0.9712, 0.4132], ["Si", 0.2531, 0.3184, 0.4205], ["Si", 0.9675, 0.4947, 0.4035], ["Si", 0.2832, 0.7604, 0.4083], ["Si", 0.4515, 0.991, 0.4048], ["Si", 0.7792, 0.2788, 0.4097], ["Si", 0.5089, 0.4552, 0.4101], ["Si", 0.7656, 0.785, 0.4171], ["Ge", 0.1167, 0.376, 0.3682], ["Si", 0.3505, 0.1341, 0.3654], ["Ge", 0.1272, 0.8612, 0.3697], ["Si", 0.3941, 0.6147, 0.3723], ["Ge", 0.6352, 0.3602, 0.3638], ["Si", 0.8854, 0.1225, 0.3744], ["Ge", 0.6199, 0.8822, 0.3735], ["Si", 0.8588, 0.6402, 0.369], ["Si", 0.998, 0.2434, 0.3282], ["Ge", 0.2439, 0.9955, 0.3259], ["Si", 0.9967, 0.7462, 0.3275], ["Ge", 0.2551, 0.5023, 0.3287], ["Si", 0.4938, 0.2406, 0.3261], ["Ge", 0.7507, 0.0045, 0.3301], ["Si", 0.5058, 0.7485, 0.3293], ["Ge", 0.7501, 0.5049, 0.3259], ["Si", 0.1236, 0.1264, 0.2862], ["Si", 0.3764, 0.3736, 0.2862], ["Si", 0.1236, 0.6264, 0.2862], ["Si", 0.3764, 0.8736, 0.2862], ["Si", 0.6236, 0.1264, 0.2862], ["Si", 0.8764, 0.3736, 0.2862], ["Si", 0.6236, 0.6264, 0.2862], ["Si", 0.8764, 0.8736, 0.2862], ["Si", 0.9986, 0.0014, 0.2462], ["Si", 0.2514, 0.2486, 0.2462], ["Si", 0.9986, 0.5014, 0.2462], ["Si", 0.2514, 0.7486, 0.2462], ["Si", 0.4986, 0.0014, 0.2462], ["Si", 0.7514, 0.2486, 0.2462], ["Si", 0.4986, 0.5014, 0.2462], ["Si", 0.7514, 0.7486, 0.2462], ["Ge", 0.1236, 0.3736, 0.2053], ["Si", 0.3764, 0.1264, 0.2053], ["Ge", 0.1236, 0.8736, 0.2053], ["Si", 0.3764, 0.6264, 0.2053], ["Ge", 0.6236, 0.3736, 0.2053], ["Si", 0.8764, 0.1264, 0.2053], ["Ge", 0.6236, 0.8736, 0.2053], ["Si", 0.8764, 0.6264, 0.2053], ["Si", 0.9986, 0.2486, 0.1635], ["Ge", 0.2514, 0.0014, 0.1635], ["Si", 0.9986, 0.7486, 0.1635], ["Ge", 0.2514, 0.5014, 0.1635], ["Si", 0.4986, 0.2486, 0.1635], ["Ge", 0.7514, 0.0014, 0.1635], ["Si", 0.4986, 0.7486, 0.1635], ["Ge", 0.7514, 0.5014, 0.1635], ["Si", 0.1236, 0.1264, 0.1226], ["Si", 0.3764, 0.3736, 0.1226], ["Si", 0.1236, 0.6264, 0.1226], ["Si", 0.3764, 0.8736, 0.1226], ["Si", 0.6236, 0.1264, 0.1226], ["Si", 0.8764, 0.3736, 0.1226], ["Si", 0.6236, 0.6264, 0.1226], ["Si", 0.8764, 0.8736, 0.1226], ["Si", 0.9922, 0.0085, 0.0827], ["Si", 0.2518, 0.2462, 0.0794], ["Si", 0.002, 0.4943, 0.0836], ["Si", 0.2475, 0.7589, 0.0826], ["Si", 0.4931, 0.0053, 0.081], ["Si", 0.7492, 0.2531, 0.0827], ["Si", 0.4951, 0.5049, 0.0817], ["Si", 0.7548, 0.7479, 0.0838], ["Ge", 0.1154, 0.3664, 0.0395], ["Si", 0.3697, 0.1212, 0.0336], ["Ge", 0.1126, 0.8795, 0.0413], ["Si", 0.3827, 0.6487, 0.0425], ["Ge", 0.615, 0.3695, 0.0407], ["Si", 0.8936, 0.1551, 0.0425], ["Ge", 0.6307, 0.8792, 0.0452], ["Si", 0.8805, 0.6202, 0.0449], ["Si", 0.0206, 0.2634, 0.9792], ["Ge", 0.2016, 0.02, 0.9909], ["Si", 0.0245, 0.717, 0.0049], ["Ge", 0.2446, 0.5217, 0.0074], ["Si", 0.5245, 0.2208, 0.9959], ["Ge", 0.7521, 0.0276, 0.0096], ["Si", 0.5267, 0.7557, 0.9998], ["Ge", 0.73, 0.5217, 0.0036], ["O", 0.0292, 0.5678, 0.4413], ["Si", 0.0059, 0.3869, 0.5818], ["Ca", 0.4227, 0.7662, 0.6158], ["O", 0.8517, 0.8263, 0.7712], ["Ca", 0.6846, 0.7863, 0.5234], ["O", 0.7859, 0.5898, 0.5305], ["O", 0.9247, 0.5357, 0.8218], ["O", 0.8676, 0.0491, 0.809], ["O", 0.1616, 0.995, 0.8652], ["O", 0.4975, 0.2658, 0.491], ["O", 0.7846, 0.396, 0.8681], ["O", 0.0669, 0.2972, 0.5516], ["O", 0.4613, 0.5345, 0.9019], ["Si", 0.5735, 0.3574, 0.7649], ["Si", 0.9167, 0.4094, 0.8465], ["O", 0.3812, 0.8739, 0.5555], ["Si", 0.0974, 0.9481, 0.9047], ["O", 0.0288, 0.3351, 0.6268], ["Si", 0.4176, 0.1521, 0.6194], ["O", 0.5757, 0.4645, 0.4547], ["O", 0.882, 0.8788, 0.4236], ["O", 0.4946, 0.8708, 0.8589], ["Si", 0.201, 0.9747, 0.7464], ["O", 0.8074, 0.9843, 0.9609], ["O", 0.4164, 0.3275, 0.4202], ["O", 0.3459, 0.1129, 0.5781], ["O", 0.8957, 0.2169, 0.9533], ["O", 0.2176, 0.0493, 0.7872], ["Ca", 0.7397, 0.2128, 0.8354], ["O", 0.8546, 0.388, 0.5736], ["Ca", 0.7183, 0.3188, 0.9257], ["O", 0.6897, 0.4039, 0.7876], ["O", 0.1503, 0.5689, 0.508], ["O", 0.1874, 0.945, 0.9435], ["O", 0.0497, 0.9618, 0.6513], ["O", 0.7411, 0.2138, 0.7265], ["O", 0.8652, 0.0394, 0.5919], ["Si", 0.6203, 0.3446, 0.4803], ["Si", 0.9724, 0.9914, 0.6919], ["Si", 0.0724, 0.4725, 0.9142], ["O", 0.6282, 0.1162, 0.9868], ["Ca", 0.7135, 0.1787, 0.572], ["O", 0.0549, 0.7537, 0.6144], ["Si", 0.4269, 0.4953, 0.736], ["O", 0.5385, 0.0888, 0.7056], ["O", 0.0304, 0.3888, 0.877], ["Si", 0.0937, 0.9667, 0.5001], ["O", 0.54, 0.4045, 0.7186], ["O", 0.2532, 0.8168, 0.6539], ["O", 0.51, 0.2682, 0.9495], ["O", 0.9827, 0.5883, 0.9156], ["O", 0.0348, 0.8138, 0.8968], ["Ca", 0.8823, 0.4465, 0.7632], ["Si", 0.8408, 0.2485, 0.6907], ["Si", 0.4182, 0.206, 0.4559], ["O", 0.9277, 0.2967, 0.8148], ["O", 0.5639, 0.2866, 0.8737], ["O", 0.9858, 0.0303, 0.5267], ["O", 0.8801, 0.8701, 0.6952], ["O", 0.6238, 0.7462, 0.5898], ["O", 0.4547, 0.4398, 0.7819], ["Si", 0.8606, 0.9764, 0.5476], ["Si", 0.4273, 0.9982, 0.6925], ["O", 0.6832, 0.3675, 0.5229], ["O", 0.6854, 0.0022, 0.7599], ["O", 0.2089, 0.5222, 0.9065], ["Si", 0.2932, 0.9884, 0.5591], ["Ca", 0.1909, 0.3609, 0.6704], ["O", 0.1344, 0.5614, 0.655], ["O", 0.1182, 0.1539, 0.9766], ["O", 0.6275, 0.6685, 0.8407], ["O", 0.3681, 0.8761, 0.4227], ["Si", 0.6331, 0.124, 0.7398], ["O", 0.5311, 0.5961, 0.644], ["O", 0.618, 0.6399, 0.9931], ["O", 0.0676, 0.0078, 0.4538], ["O", 0.9818, 0.0421, 0.9084], ["O", 0.4798, 0.0784, 0.4447], ["O", 0.0615, 0.0141, 0.7289], ["O", 0.7807, 0.6356, 0.636], ["Si", 0.4565, 0.2401, 0.9031], ["Si", 0.939, 0.7281, 0.9217], ["Si", 0.5795, 0.8016, 0.8282], ["O", 0.5171, 0.8149, 0.9562], ["Si", 0.8602, 0.0866, 0.9301], ["O", 0.7119, 0.7438, 0.4582], ["O", 0.7497, 0.494, 0.9532], ["Ca", 0.5815, 0.9721, 0.9164], ["O", 0.0355, 0.5376, 0.5835], ["Si", 0.1638, 0.5629, 0.4617], ["O", 0.2431, 0.6869, 0.4493], ["Si", 0.5383, 0.7669, 0.7358], ["O", 0.4603, 0.6396, 0.732], ["O", 0.708, 0.8828, 0.827], ["O", 0.5598, 0.2099, 0.7724], ["O", 0.7521, 0.1189, 0.8994], ["O", 0.2384, 0.4479, 0.4442], ["Ca", 0.5653, 0.4743, 0.8454], ["O", 0.8683, 0.8292, 0.5523], ["O", 0.2103, 0.8308, 0.747], ["O", 0.6793, 0.7538, 0.7225], ["O", 0.8961, 0.112, 0.6803], ["O", 0.4216, 0.0178, 0.6444], ["Si", 0.7847, 0.9467, 0.7912], ["O", 0.8889, 0.631, 0.7226], ["Ca", 0.9074, 0.4956, 0.6617], ["O", 0.7328, 0.0121, 0.5281], ["O", 0.1788, 0.9517, 0.5902], ["O", 0.8053, 0.7416, 0.9032], ["Ca", 0.0554, 0.1351, 0.5902], ["O", 0.5525, 0.1988, 0.6091], ["Si", 0.1431, 0.8683, 0.6288], ["O", 0.301, 0.0324, 0.7135], ["Ca", 0.2687, 0.7254, 0.5241], ["O", 0.098, 0.8233, 0.5064], ["Ca", 0.3435, 0.0007, 0.8419], ["O", 0.875, 0.389, 0.4205], ["O", 0.4714, 0.8589, 0.7042], ["Si", 0.8285, 0.7618, 0.7268], ["O", 0.6483, 0.4944, 0.5881], ["O", 0.3381, 0.3283, 0.901], ["Ca", 0.2372, 0.6839, 0.7055], ["Ca", 0.8392, 0.7068, 0.8383], ["O", 0.525, 0.8069, 0.7821], ["O", 0.4309, 0.0988, 0.8963], ["Si", 0.748, 0.47, 0.5527], ["O", 0.2226, 0.023, 0.5177], ["O", 0.9429, 0.3399, 0.7089], ["Ca", 0.8408, 0.8249, 0.6199], ["O", 0.2702, 0.2115, 0.4555], ["O", 0.0595, 0.3837, 0.953], ["Si", 0.3416, 0.4686, 0.9193], ["Si", 0.6469, 0.6232, 0.6159], ["Ca", 0.5633, 0.3758, 0.6472], ["O", 0.2967, 0.4766, 0.7177], ["O", 0.2569, 0.6505, 0.5882], ["Ca", 0.6255, 0.6498, 0.923], ["O", 0.3391, 0.4672, 0.9679], ["O", 0.1333, 0.6305, 0.988], ["O", 0.3485, 0.2577, 0.6438], ["O", 0.9456, 0.7686, 0.9679], ["Si", 0.1328, 0.6192, 0.6108], ["Ca", 0.0529, 0.1207, 0.8222], ["O", 0.7054, 0.2594, 0.452], ["O", 0.766, 0.32, 0.6571], ["Ca", 0.9729, 0.6666, 0.5251]]}, "structure_after_r2scan": {"lattice_angstrom": [[10.99, 0.0, 0.0], [0.0, 10.99, 0.0], [0.0, 0.0, 33.604]], "sites_fractional": [["Si", 0.998, 0.977, 0.4101], ["Si", 0.2524, 0.3101, 0.4173], ["Si", 0.9659, 0.496, 0.4011], ["Si", 0.2848, 0.7587, 0.4084], ["Si", 0.4501, 0.9921, 0.4051], ["Si", 0.78, 0.2813, 0.4087], ["Si", 0.5088, 0.456, 0.41], ["Si", 0.7764, 0.7841, 0.4166], ["Ge", 0.1148, 0.3787, 0.3676], ["Si", 0.3481, 0.1368, 0.3662], ["Ge", 0.1299, 0.8608, 0.3692], ["Si", 0.395, 0.6147, 0.3721], ["Ge", 0.6346, 0.3616, 0.3634], ["Si", 0.8867, 0.1262, 0.3734], ["Ge", 0.6206, 0.8832, 0.3758], ["Si", 0.8596, 0.6429, 0.3677], ["Si", 0.9987, 0.2457, 0.3272], ["Ge", 0.2451, 0.9963, 0.3255], ["Si", 0.9981, 0.7474, 0.3266], ["Ge", 0.2557, 0.5028, 0.3283], ["Si", 0.4929, 0.2407, 0.326], ["Ge", 0.7517, 0.0044, 0.3302], ["Si", 0.5077, 0.7497, 0.3296], ["Ge", 0.7509, 0.5054, 0.3254], ["Si", 0.1236, 0.1264, 0.2862], ["Si", 0.3764, 0.3736, 0.2862], ["Si", 0.1236, 0.6264, 0.2862], ["Si", 0.3764, 0.8736, 0.2862], ["Si", 0.6236, 0.1264, 0.2862], ["Si", 0.8764, 0.3736, 0.2862], ["Si", 0.6236, 0.6264, 0.2862], ["Si", 0.8764, 0.8736, 0.2862], ["Si", 0.9986, 0.0014, 0.2462], ["Si", 0.2514, 0.2486, 0.2462], ["Si", 0.9986, 0.5014, 0.2462], ["Si", 0.2514, 0.7486, 0.2462], ["Si", 0.4986, 0.0014, 0.2462], ["Si", 0.7514, 0.2486, 0.2462], ["Si", 0.4986, 0.5014, 0.2462], ["Si", 0.7514, 0.7486, 0.2462], ["Ge", 0.1236, 0.3736, 0.2053], ["Si", 0.3764, 0.1264, 0.2053], ["Ge", 0.1236, 0.8736, 0.2053], ["Si", 0.3764, 0.6264, 0.2053], ["Ge", 0.6236, 0.3736, 0.2053], ["Si", 0.8764, 0.1264, 0.2053], ["Ge", 0.6236, 0.8736, 0.2053], ["Si", 0.8764, 0.6264, 0.2053], ["Si", 0.9986, 0.2486, 0.1635], ["Ge", 0.2514, 0.0014, 0.1635], ["Si", 0.9986, 0.7486, 0.1635], ["Ge", 0.2514, 0.5014, 0.1635], ["Si", 0.4986, 0.2486, 0.1635], ["Ge", 0.7514, 0.0014, 0.1635], ["Si", 0.4986, 0.7486, 0.1635], ["Ge", 0.7514, 0.5014, 0.1635], ["Si", 0.1236, 0.1264, 0.1226], ["Si", 0.3764, 0.3736, 0.1226], ["Si", 0.1236, 0.6264, 0.1226], ["Si", 0.3764, 0.8736, 0.1226], ["Si", 0.6236, 0.1264, 0.1226], ["Si", 0.8764, 0.3736, 0.1226], ["Si", 0.6236, 0.6264, 0.1226], ["Si", 0.8764, 0.8736, 0.1226], ["Si", 0.9921, 0.0082, 0.0827], ["Si", 0.2498, 0.2471, 0.0797], ["Si", 0.0021, 0.4939, 0.0836], ["Si", 0.248, 0.7582, 0.0828], ["Si", 0.4935, 0.0049, 0.0811], ["Si", 0.7496, 0.252, 0.0826], ["Si", 0.4959, 0.5041, 0.0815], ["Si", 0.7541, 0.7476, 0.0841], ["Ge", 0.118, 0.3698, 0.0388], ["Si", 0.3685, 0.1225, 0.0341], ["Ge", 0.1119, 0.8778, 0.0416], ["Si", 0.3828, 0.6482, 0.0427], ["Ge", 0.6156, 0.3678, 0.04], ["Si", 0.8912, 0.1524, 0.0413], ["Ge", 0.6299, 0.8771, 0.0453], ["Si", 0.8794, 0.6197, 0.0452], ["Si", 0.018, 0.2607, 0.9825], ["Ge", 0.2006, 0.02, 0.9928], ["Si", 0.0238, 0.7152, 0.0056], ["Ge", 0.2466, 0.5229, 0.0076], ["Si", 0.5236, 0.2183, 0.9961], ["Ge", 0.749, 0.024, 0.0097], ["Si", 0.5266, 0.7521, 0.0008], ["Ge", 0.7313, 0.5202, 0.0036], ["O", 0.0284, 0.5699, 0.4389], ["Si", 0.0002, 0.3874, 0.5796], ["Ca", 0.4127, 0.7629, 0.6144], ["O", 0.8502, 0.8258, 0.7694], ["Ca", 0.6722, 0.7863, 0.5222], ["O", 0.7769, 0.5919, 0.5302], ["O", 0.9245, 0.5353, 0.8203], ["O", 0.8681, 0.0483, 0.8078], ["O", 0.1625, 0.9933, 0.867], ["O", 0.4981, 0.2665, 0.4909], ["O", 0.7823, 0.3993, 0.8668], ["O", 0.0537, 0.3007, 0.547], ["O", 0.4594, 0.533, 0.9011], ["Si", 0.5685, 0.3554, 0.764], ["Si", 0.9153, 0.4103, 0.8457], ["O", 0.3721, 0.8713, 0.5536], ["Si", 0.0977, 0.9461, 0.9065], ["O", 0.0297, 0.3285, 0.6234], ["Si", 0.413, 0.1473, 0.619], ["O", 0.5753, 0.4665, 0.455], ["O", 0.8871, 0.8849, 0.422], ["O", 0.4974, 0.8674, 0.8596], ["Si", 0.1929, 0.9697, 0.7464], ["O", 0.8011, 0.9834, 0.9598], ["O", 0.4188, 0.3281, 0.4202], ["O", 0.3373, 0.1091, 0.5784], ["O", 0.8934, 0.2153, 0.9543], ["O", 0.2094, 0.0425, 0.7876], ["Ca", 0.7388, 0.2121, 0.8356], ["O", 0.848, 0.3914, 0.5748], ["Ca", 0.7209, 0.3208, 0.9255], ["O", 0.6852, 0.4016, 0.7867], ["O", 0.1348, 0.569, 0.5058], ["O", 0.1865, 0.9428, 0.9454], ["O", 0.043, 0.9629, 0.6501], ["O", 0.7309, 0.2171, 0.7246], ["O", 0.8623, 0.0372, 0.5885], ["Si", 0.6205, 0.3447, 0.4795], ["Si", 0.9655, 0.988, 0.6908], ["Si", 0.0698, 0.4678, 0.9151], ["O", 0.6223, 0.1092, 0.9869], ["Ca", 0.7079, 0.1774, 0.5699], ["O", 0.0475, 0.7525, 0.6152], ["Si", 0.4227, 0.4942, 0.735], ["O", 0.5304, 0.0869, 0.7058], ["O", 0.0263, 0.3872, 0.877], ["Si", 0.0869, 0.9725, 0.4965], ["O", 0.5354, 0.4028, 0.7176], ["O", 0.2461, 0.8173, 0.6539], ["O", 0.5131, 0.266, 0.9493], ["O", 0.9823, 0.5857, 0.9162], ["O", 0.0364, 0.8117, 0.8981], ["Ca", 0.8779, 0.4444, 0.7621], ["Si", 0.8332, 0.2458, 0.6892], ["Si", 0.4181, 0.2081, 0.4556], ["O", 0.9256, 0.2967, 0.8143], ["O", 0.5651, 0.2867, 0.8732], ["O", 0.9746, 0.0326, 0.5221], ["O", 0.8751, 0.8655, 0.6934], ["O", 0.6162, 0.745, 0.5891], ["O", 0.4494, 0.4374, 0.7808], ["Si", 0.8525, 0.9756, 0.544], ["Si", 0.4206, 0.9947, 0.6927], ["O", 0.6834, 0.3661, 0.5224], ["O", 0.6854, 0.0035, 0.7584], ["O", 0.2066, 0.516, 0.9064], ["Si", 0.2848, 0.9858, 0.5581], ["Ca", 0.1872, 0.3593, 0.668], ["O", 0.1271, 0.5592, 0.6543], ["O", 0.1169, 0.1516, 0.9774], ["O", 0.6311, 0.6678, 0.8389], ["O", 0.3677, 0.8761, 0.423], ["Si", 0.6275, 0.1236, 0.739], ["O", 0.5215, 0.5932, 0.6426], ["O", 0.6157, 0.6353, 0.9935], ["O", 0.07, 0.0187, 0.4507], ["O", 0.9818, 0.04, 0.9095], ["O", 0.479, 0.0788, 0.4451], ["O", 0.0554, 0.0094, 0.7276], ["O", 0.7715, 0.6318, 0.6351], ["Si", 0.4592, 0.2385, 0.903], ["Si", 0.9392, 0.7255, 0.9222], ["Si", 0.5807, 0.801, 0.8277], ["O", 0.5179, 0.8114, 0.9569], ["Si", 0.8595, 0.0867, 0.9305], ["O", 0.7541, 0.7354, 0.4611], ["O", 0.7506, 0.4961, 0.9527], ["Ca", 0.5838, 0.9722, 0.9195], ["O", 0.0296, 0.5354, 0.5835], ["Si", 0.1632, 0.5572, 0.4599], ["O", 0.2432, 0.6835, 0.4491], ["Si", 0.5347, 0.7655, 0.7359], ["O", 0.4576, 0.638, 0.7322], ["O", 0.7081, 0.8836, 0.8257], ["O", 0.5546, 0.2081, 0.7721], ["O", 0.7548, 0.1212, 0.8987], ["O", 0.2367, 0.4428, 0.4425], ["Ca", 0.5672, 0.4744, 0.8451], ["O", 0.8604, 0.8285, 0.547], ["O", 0.2021, 0.8257, 0.7468], ["O", 0.6752, 0.7508, 0.7224], ["O", 0.8851, 0.1072, 0.6807], ["O", 0.415, 0.0144, 0.6446], ["Si", 0.7846, 0.9466, 0.7898], ["O", 0.8846, 0.6282, 0.7213], ["Ca", 0.902, 0.4913, 0.6585], ["O", 0.7211, 0.0119, 0.527], ["O", 0.1713, 0.9475, 0.589], ["O", 0.8062, 0.7393, 0.903], ["Ca", 0.052, 0.1352, 0.5833], ["O", 0.5482, 0.1913, 0.6081], ["Si", 0.1359, 0.8676, 0.6285], ["O", 0.2951, 0.0276, 0.7143], ["Ca", 0.2489, 0.7227, 0.5237], ["O", 0.0887, 0.8285, 0.5011], ["Ca", 0.3429, 0.9941, 0.8431], ["O", 0.8728, 0.3935, 0.4199], ["O", 0.4678, 0.857, 0.7042], ["Si", 0.8246, 0.7593, 0.7256], ["O", 0.639, 0.4932, 0.5866], ["O", 0.3398, 0.3251, 0.9012], ["Ca", 0.2254, 0.68, 0.7048], ["Ca", 0.8417, 0.7076, 0.8384], ["O", 0.5223, 0.8077, 0.782], ["O", 0.4349, 0.0969, 0.8957], ["Si", 0.7432, 0.471, 0.5522], ["O", 0.2113, 0.0274, 0.518], ["O", 0.9351, 0.338, 0.7068], ["Ca", 0.8373, 0.8159, 0.6148], ["O", 0.2712, 0.2128, 0.4558], ["O", 0.0557, 0.3799, 0.9537], ["Si", 0.3408, 0.4659, 0.9191], ["Si", 0.638, 0.6209, 0.6149], ["Ca", 0.5568, 0.371, 0.6453], ["O", 0.2932, 0.4763, 0.7159], ["O", 0.2491, 0.6507, 0.5882], ["Ca", 0.6242, 0.6485, 0.9239], ["O", 0.3389, 0.4662, 0.9676], ["O", 0.1322, 0.6292, 0.9883], ["O", 0.3485, 0.2555, 0.6436], ["O", 0.9439, 0.7659, 0.9684], ["Si", 0.1239, 0.6182, 0.61], ["Ca", 0.0515, 0.1183, 0.8246], ["O", 0.706, 0.2606, 0.4513], ["O", 0.7604, 0.3156, 0.6546], ["Ca", 0.9389, 0.6801, 0.4997]]}, "definitions": "The barrier for holes is the channel's valence edge less the insulator's, and that for electrons is the insulator's conduction edge less the channel's. By our own rule, the glass's valence edge passes over one filled level for every 20 anions, which in oxides usually puts it 0.2 to 0.7 eV under the highest, and with nitrogen can put it further. Its conduction edge passes over up to as many empty levels that are spread over fewer than ten atoms.", "run_times": ["r²SCAN and HSE06 on the channel's crystal in our DFT code (8 atoms): 120 s on 16 vCPUs (Intel Xeon).", "melt, quench and vibrations of the glass with PET-MAD, 6 runs (117 atoms): 1,856 to 2,880 s each on 4 vCPUs (AMD EPYC).", "r²SCAN relaxation of the glass in our DFT code, 6 runs (117 atoms): 149 to 402 s each on 16 vCPUs (AMD EPYC).", "levels of the glass in our DFT code, once with HSE06 and twice with dielectric-dependent PBE0, 6 runs (117 atoms): 276 to 575 s each on 16 vCPUs (AMD EPYC).", "melt and quench of the insulator on the channel with PET-MAD, 10 runs (234 atoms): 1,043 to 1,129 s each on 16 vCPUs (AMD EPYC).", "r²SCAN relaxation of the stack in our DFT code, 10 runs (234 atoms): 159 to 394 s each on 16 vCPUs (AMD EPYC, Intel Xeon)."]}